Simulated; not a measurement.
{"formula": "TiV", "space_group": "P4/nmm", "property": "a calculation that gave no result", "of": {"calculation": "the spins' linear response", "settings": {"transition": "Néel", "functional": "r2SCAN"}}, "method": {"name": "the spins' linear response, for the crystal as relaxed in r²SCAN", "program": "dft"}, "notes": ["The remaining notes are on the crystal's structure and ground state.", "r²SCAN can give a metal moments that are too large, or that the real one lacks, and can choose the wrong order.", "r²SCAN's large moments on V made several metals' volumes over 5% too large in our tests."], "caution": "The crystal's structure or ground state is in some doubt; see the notes after the results.", "structure": {"origin_choice": 2, "cell": {"a": 3.121, "c": 6.507}, "sites": [["Ti", "2c", 0.25, 0.25, 0.1399], ["V", "2c", 0.25, 0.25, 0.6137]], "relaxed_in": "r²SCAN", "starting_structure": "a calculated one from the Alexandria database"}, "ground_state": {"method": "r²SCAN", "program": "dft", "energy_above_hull_meV_per_atom": 44, "magnetic_order": "antiferromagnetic"}, "notes_on_the_results": {"notes": ["The calculation in r²SCAN gave no ordering temperature. The response couldn't be completed, as happens where a moment dies on the finer mesh or the state is unstable, so there are no values.", "The remaining notes are on the crystal's structure and ground state.", "In its magnetic order, a distortion strains the crystal by up to 1.9%, which is averaged out in the structure that is given."]}, "run_times": {"this_calculation": ["r²SCAN single point (8 atoms, 120 k-points, spin-polarised, light settings): 9 s on 4 vCPUs (AMD EPYC).", "r²SCAN single point with exchange couplings, stopped by an error (8 atoms, 768 k-points, spin-polarised): 2.2 min on 16 vCPUs (AMD EPYC).", "Together these used 36 vCPU-minutes."]}}